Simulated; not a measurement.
{"formula": "Sr8RhAg2", "space_group": "C2/m", "property": "magnetic ground state among collinear orders", "method": {"name": "r²SCAN+rVV10", "program": "dft", "known_error": "On metals with no moment on V to Ni or in an f shell in our tests, it told rightly whether a magnet has a net moment or is an antiferromagnet in 4 of 7, gave moments to 7 of 18 that have no magnetic order, and made weak magnets' moments several times too large. Its competing phases and elements may have used any of our builds. Put on one zero, their energies agreed within 0.13 meV per atom in nine of ten, but about one magnetic run in fifty ended in another state."}, "notes": ["The moments are spins alone, and a site's is that within a sphere whose radius is about 0.4 of its atom's shortest bond.", "r²SCAN+rVV10 can give a metal moments that are too large, or that the real one lacks, and can choose the wrong order."], "caution": "Some of these results are doubtful; see the notes after them.", "values": {"magnetic_order": "ferromagnetic", "kind_of_order_is_decided_in_this_method": false, "net_moment_μB_per_formula_unit": 0.77, "magnetisation_T": 0.019, "site_moments_μB": {"Rh": 0.04}, "spin_polarisation_at_fermi_level_percent": -2, "list_of_orders": [{"order": "parallel spins", "energy_meV_per_magnetic_atom": 0}, {"order": "no moments", "energy_meV_per_magnetic_atom": 45}]}, "structure": {"cell": {"a": 14.619, "b": 7.992, "c": 8.134, "beta": 89.21}, "sites": [["Sr", "4i", 0.1961, 0, 0.8919], ["Sr", "4i", 0.2956, 0, 0.3947], ["Sr", "8j", 0.042, 0.2473, 0.2434], ["Rh", "2a", 0, 0, 0], ["Ag", "4i", 0.0935, 0, 0.5488]], "relaxed_in": "r²SCAN+rVV10", "starting_structure": "a calculated one from the Alexandria database"}, "ground_state": {"method": "r²SCAN+rVV10", "program": "dft", "energy_above_hull_meV_per_atom": 68}, "notes_on_the_results": {"notes": ["By their coarse meshes of k-points, the list's energies can be several meV off.", "The polarisation is averaged over about 0.1 eV, and is negative since it favours the minority spin.", "The magnetic order is undecided, since no order with opposed spins was tried. The values are for parallel spins.", "This is the lowest state found from two collinear starts. The list's distances and energies, per Rh, are from rougher runs with fewer k-points, on the structure relaxed from parallel spins. With the two compared states relaxed and with the full k-points, the best other state lies 42 meV per Rh higher. Most of the moment lies outside the spheres of the atoms that count as magnetic, so these energies aren't couplings between those atoms' spins."]}}